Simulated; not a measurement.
{"material": "amorphous SiO₂/largely crystalline HfO₂ with an oxide layer of 75% Sm and 25% Ti", "family": "dipole layers between amorphous silica and largely crystalline hafnia", "design": {"dopant": "Ti", "codopant": "Sm", "share": 75}, "added_cations_1e14_per_cm2": {"Sm": 5.44, "Ti": 1.81}, "method": "Learned potentials made this structure. NEP89 quenched the two films, and PET-MAD relaxed them, and then, with every mass set to 25 u, melted the middle of the stack at 5000 K, held it at 3200 K for 4.5 ps, cooled it to 1400 K in 9 ps and then to 100 K, and relaxed it. r²SCAN in our DFT code at 500 eV (PAW, Γ point, dipole correction) then relaxed it for up to 12 steps, towards 0.12 eV/Å. Atoms tagged 0 stayed where the potentials put them, and those tagged 2 moved as one body. The undoped stacks' and crystalline oxides' values were calculated beforehand in our DFT code, with the same PAW files. A threshold shift is the vacuum step of a blank, which is the same stack with a layer of HfO₂, less this stack's. The learned potential is poor for open 4f shells, so it melted Y in place of Sm, and only the DFT relaxation tells the two apart. There Sm is trivalent, with its 4f electrons held in the core, so their levels are left out of the gap.", "check_against_measurements": "This method missed its check: for six elements, differences between mean shifts were 0.32 V off, where 0.25 was allowed and predicting no change gives 0.44. That supports a large change's direction, and not its size. The other quantities are unchecked. No measured shift was compared for Sm. Measured with Ti alone, in other stacks: about +0.25 V for 1 nm of its oxide (Maeng et al., Applied Physics Letters 96, 082905, 2010).", "limits": "There is no silicon channel, gate metal or fixed charge, and the layer was put at the interface by hand. The potentials have no explicit long-range electrostatics. PET-MAD's energies favour large dipoles more than r²SCAN's do, so it probably exaggerates differences between layers. The slab's free faces can set its gap. The melt's height is fixed by an assumed volume for each oxide, which the added thickness mostly repeats.", "note": "This is one small glass. Its step scatters from glass to glass by 0.6 to 1.2 V, depending on the layer, so only the mean of many is a prediction. A state's shares are as our DFT code divides it among the atoms, and another division would give other shares.", "caution": "Some of these results are doubtful; see the notes after them.", "zero_of_the_shifts": "The blank only adds HfO₂ to HfO₂, which should shift nothing, yet its vacuum step lies 0.26 ± 0.05 V from that of the stack with no layer, for an unknown cause. So the zero of these shifts is unsure by about that much, and those from the blank were mostly more negative than the measured ones.", "threshold_shift_of_all_cells_V": {"mean": -0.375, "standard_error": 0.073, "cells": 128, "mean_from_the_stack_with_no_layer": -0.11}, "r2SCAN": {"vacuum_step_hafnia_less_silica_eV": -1.289, "slab_gap_eV": 3.428, "highest_filled_state_shares": {"O": 0.94, "Si": 0.01, "Hf": 0.01, "Sm": 0.03, "Ti": 0.01}, "lowest_empty_state_shares": {"O": 0.21, "Si": 0.0, "Hf": 0.05, "Sm": 0.0, "Ti": 0.73}, "threshold_shift_V": -0.502, "largest_force_left_eV_per_angstrom": 0.363, "dopants": {"Sm": {"effective_coordination_number": 5.54, "oxygen_bond_angstrom": 2.339, "share_of_its_oxygens_on_Si": 0.4, "share_of_its_oxygens_on_Hf": 0.56}, "Ti": {"effective_coordination_number": 4.08, "oxygen_bond_angstrom": 1.846, "share_of_its_oxygens_on_Si": 0.2, "share_of_its_oxygens_on_Hf": 0.4}}, "Si_O_Si_bridges": 43, "oxygens_on_one_Si": 10, "O_O_bonds": 0}, "structure_from_the_learned_potentials": {"cell_angstrom": [10.5, 10.5, 29.0], "elements": "O O Si O Si O Si O O O O Si O Si O O Si O O O O O O Si O O O O Si O O O Si Si Si O O Si O O Si O Si O O Si Si O O Si O Si Si O Si Si O O O O O O O O O O O Si O O Si Si Hf O O Hf O Hf Hf O O O O O O Hf O Hf O O O O O Hf Hf O Hf Hf O O Hf Hf O O Hf Hf Hf O O Hf O Hf O O O O O O Hf Hf O O O Hf O Hf O O O O O O O O O O O O Hf O O O Hf Hf O Sm O O O Sm O Ti O O O O O O Ti O Sm O Sm Sm Sm", "tags": "111000110001001010101111110011110111101001001100010100001011100110110101222222112212222211212222122111211211212111222212121211211121111121121121111111111111111111111", "positions_angstrom": [[7.293, 2.836, 10.138], [3.235, 5.635, 9.726], [0.0, 5.75, 12.488], [10.055, 2.446, 8.873], [4.059, 4.326, 5.923], [10.076, 6.903, 7.715], [2.267, 6.525, 10.61], [8.595, 2.366, 12.321], [9.13, 8.247, 5.836], [6.52, 6.773, 7.678], [8.006, 0.011, 5.768], [4.235, 8.692, 10.549], [5.602, 4.932, 5.857], [1.937, 6.441, 5.615], [1.242, 7.358, 9.665], [5.473, 0.71, 6.505], [7.124, 7.458, 13.946], [7.048, 4.171, 7.91], [0.568, 6.825, 13.57], [9.766, 10.467, 7.621], [8.74, 0.675, 10.19], [5.483, 8.053, 9.749], [3.41, 9.512, 9.394], [3.07, 0.59, 9.272], [4.943, 3.791, 9.472], [6.995, 5.352, 10.351], [3.003, 5.303, 5.077], [2.064, 6.485, 7.24], [9.011, 3.158, 13.678], [7.77, 3.546, 14.574], [1.533, 0.84, 9.694], [7.018, 7.002, 12.378], [3.913, 1.186, 6.349], [7.821, 6.571, 11.024], [6.548, 4.059, 9.465], [4.6, 9.726, 11.749], [2.137, 3.348, 9.273], [9.46, 9.825, 6.131], [6.8, 6.358, 15.177], [7.665, 1.368, 7.963], [1.809, 9.397, 5.872], [7.967, 7.683, 9.816], [6.841, 5.403, 6.854], [6.835, 9.361, 7.881], [9.966, 2.121, 14.483], [0.938, 2.381, 9.833], [6.793, 7.977, 8.737], [0.389, 10.054, 5.347], [3.007, 0.001, 5.64], [4.876, 0.82, 11.667], [3.948, 2.685, 5.631], [3.456, 4.239, 8.978], [1.074, 7.456, 8.076], [0.328, 6.162, 5.31], [9.141, 1.09, 8.637], [9.542, 6.713, 6.188], [4.187, 1.653, 12.911], [3.537, 4.511, 7.404], [4.124, 1.311, 10.305], [6.471, 0.976, 11.686], [0.73, 2.586, 11.384], [3.166, 1.264, 7.795], [1.465, 8.93, 7.435], [2.921, 1.308, 18.131], [3.277, 7.597, 11.295], [2.218, 7.992, 5.11], [2.317, 3.212, 14.072], [7.817, 1.675, 11.111], [8.254, 5.712, 6.075], [4.591, 4.352, 13.708], [6.946, 0.243, 7.011], [3.921, 2.904, 13.935], [9.835, 8.832, 23.486], [2.831, 2.335, 21.917], [8.08, 4.739, 23.912], [8.084, 0.924, 22.397], [9.829, 2.337, 21.914], [4.582, 0.924, 22.4], [4.56, 5.24, 18.332], [7.993, 1.14, 20.297], [2.832, 7.582, 21.9], [1.083, 9.976, 23.918], [8.4, 8.44, 18.818], [8.086, 9.981, 23.918], [9.833, 5.055, 22.098], [6.334, 8.833, 23.49], [6.332, 10.309, 22.108], [1.085, 6.17, 22.38], [10.146, 6.426, 17.91], [1.065, 3.72, 19.793], [4.58, 9.98, 23.923], [1.178, 9.884, 17.343], [9.838, 7.583, 21.898], [2.834, 3.588, 23.498], [6.332, 3.591, 23.494], [8.081, 2.295, 23.87], [2.955, 2.636, 19.789], [9.831, 3.589, 23.496], [9.834, 10.309, 22.102], [0.468, 2.873, 17.459], [5.07, 7.563, 15.965], [6.459, 2.778, 19.61], [4.584, 2.293, 23.874], [5.975, 8.499, 14.412], [6.466, 7.562, 19.709], [1.083, 0.924, 22.396], [9.808, 7.268, 19.741], [6.09, 9.462, 19.328], [1.083, 7.534, 23.856], [7.878, 10.431, 18.632], [1.083, 4.733, 23.914], [1.124, 4.963, 18.088], [1.049, 6.269, 20.26], [4.539, 1.245, 20.21], [6.333, 5.056, 22.092], [8.086, 7.54, 23.852], [6.328, 2.335, 21.913], [2.835, 5.053, 22.1], [2.629, 7.569, 19.835], [8.084, 6.173, 22.378], [9.812, 10.197, 12.834], [4.584, 4.737, 23.914], [3.169, 9.414, 19.299], [2.833, 8.831, 23.488], [1.246, 1.192, 20.276], [9.936, 2.442, 19.712], [1.079, 2.29, 23.871], [4.411, 5.566, 16.27], [4.581, 6.638, 20.147], [4.429, 9.399, 16.77], [6.335, 7.586, 21.9], [1.688, 1.098, 15.42], [0.78, 8.747, 19.78], [2.679, 6.391, 18.249], [9.815, 0.724, 18.59], [9.958, 4.444, 13.25], [4.586, 7.54, 23.852], [3.006, 3.842, 18.042], [2.272, 2.792, 16.287], [2.833, 10.308, 22.104], [3.3, 7.562, 15.042], [6.344, 1.279, 18.168], [4.583, 6.172, 22.379], [4.62, 0.117, 18.395], [8.322, 3.524, 19.453], [10.129, 0.865, 16.326], [6.087, 4.006, 17.882], [9.361, 6.283, 11.468], [8.643, 7.928, 14.248], [0.946, 1.26, 13.058], [1.582, 4.782, 16.103], [1.456, 10.29, 18.992], [1.716, 9.619, 13.423], [8.325, 10.062, 16.701], [8.044, 6.383, 20.28], [4.292, 2.543, 15.516], [0.116, 9.1, 15.399], [1.447, 5.578, 11.661], [0.032, 8.818, 13.564], [5.852, 6.97, 17.911], [2.622, 5.631, 14.408], [4.65, 3.846, 19.978], [6.073, 4.21, 15.594], [9.059, 8.022, 16.399], [2.423, 9.522, 15.501]]}, "structure_after_r2SCAN": {"cell_angstrom": [10.5, 10.5, 29.0], "elements": "O O Si O Si O Si O O O O Si O Si O O Si O O O O O O Si O O O O Si O O O Si Si Si O O Si O O Si O Si O O Si Si O O Si O Si Si O Si Si O O O O O O O O O O O Si O O Si Si Hf O O Hf O Hf Hf O O O O O O Hf O Hf O O O O O Hf Hf O Hf Hf O O Hf Hf O O Hf Hf Hf O O Hf O Hf O O O O O O Hf Hf O O O Hf O Hf O O O O O O O O O O O O Hf O O O Hf Hf O Sm O O O Sm O Ti O O O O O O Ti O Sm O Sm Sm Sm", "tags": "111000110001001010101111110011110111101001001100010100001011100110110101222222112212222211212222122111211211212111222212121211211121111121121121111111111111111111111", "positions_angstrom": [[7.242, 2.796, 10.122], [3.27, 5.711, 9.657], [0.048, 5.847, 12.386], [10.055, 2.446, 8.873], [4.059, 4.326, 5.923], [10.076, 6.903, 7.715], [2.293, 6.555, 10.566], [8.496, 2.535, 12.335], [9.13, 8.247, 5.836], [6.52, 6.773, 7.678], [8.006, 0.011, 5.768], [4.245, 8.694, 10.54], [5.602, 4.932, 5.857], [1.937, 6.441, 5.615], [1.249, 7.405, 9.668], [5.473, 0.71, 6.505], [7.318, 7.583, 13.777], [7.048, 4.171, 7.91], [0.66, 6.964, 13.385], [9.766, 10.467, 7.621], [8.785, 0.705, 10.198], [5.475, 8.048, 9.728], [3.38, 9.533, 9.427], [3.12, 0.63, 9.295], [4.945, 3.837, 9.502], [7.068, 5.347, 10.296], [3.003, 5.303, 5.077], [2.064, 6.485, 7.24], [9.243, 3.209, 13.607], [8.268, 3.284, 14.885], [1.646, 0.98, 9.897], [7.11, 6.978, 12.286], [3.913, 1.186, 6.349], [7.907, 6.566, 10.932], [6.559, 4.054, 9.46], [4.656, 9.706, 11.731], [2.151, 3.41, 9.244], [9.46, 9.825, 6.131], [7.17, 6.538, 15.089], [7.665, 1.368, 7.963], [1.809, 9.397, 5.872], [7.997, 7.717, 9.769], [6.841, 5.403, 6.854], [6.835, 9.361, 7.881], [10.458, 2.291, 14.09], [0.924, 2.501, 9.828], [6.793, 7.977, 8.737], [0.389, 10.054, 5.347], [3.007, 0.001, 5.64], [5.011, 0.777, 11.621], [3.948, 2.685, 5.631], [3.478, 4.282, 8.972], [1.074, 7.456, 8.076], [0.328, 6.162, 5.31], [9.141, 1.09, 8.637], [9.542, 6.713, 6.188], [4.303, 1.639, 12.823], [3.537, 4.511, 7.404], [4.284, 1.291, 10.247], [6.597, 0.877, 11.688], [0.615, 2.857, 11.324], [3.166, 1.264, 7.795], [1.465, 8.93, 7.435], [3.011, 1.394, 18.028], [3.303, 7.59, 11.306], [2.218, 7.992, 5.11], [2.666, 3.386, 13.849], [7.872, 1.71, 11.121], [8.254, 5.712, 6.075], [5.086, 4.288, 13.479], [6.946, 0.243, 7.011], [4.25, 2.964, 13.802], [9.9, 8.987, 23.338], [2.896, 2.49, 21.769], [8.145, 4.894, 23.765], [8.149, 1.079, 22.25], [9.894, 2.492, 21.766], [4.647, 1.079, 22.253], [4.666, 5.384, 18.162], [8.07, 1.261, 20.175], [2.897, 7.737, 21.753], [1.148, 10.131, 23.77], [8.541, 8.658, 18.751], [8.151, 10.136, 23.77], [9.898, 5.21, 21.95], [6.399, 8.988, 23.342], [6.397, 10.464, 21.96], [1.15, 6.325, 22.233], [10.25, 6.548, 17.754], [1.098, 3.826, 19.475], [4.645, 10.135, 23.775], [1.092, 10.157, 17.279], [9.903, 7.738, 21.75], [2.899, 3.743, 23.351], [6.398, 3.746, 23.346], [8.146, 2.45, 23.722], [3.0, 2.79, 19.601], [9.896, 3.744, 23.348], [9.9, 10.464, 21.954], [0.668, 3.125, 17.003], [5.271, 7.696, 15.831], [6.476, 2.909, 19.529], [4.65, 2.448, 23.726], [6.15, 8.588, 14.243], [6.577, 7.732, 19.572], [1.148, 1.078, 22.248], [9.925, 7.405, 19.591], [6.189, 9.622, 19.188], [1.148, 7.689, 23.708], [7.964, 10.62, 18.427], [1.148, 4.888, 23.766], [1.234, 5.082, 17.745], [1.147, 6.399, 20.136], [4.617, 1.393, 20.07], [6.398, 5.211, 21.945], [8.151, 7.695, 23.704], [6.393, 2.49, 21.766], [2.9, 5.208, 21.952], [2.722, 7.663, 19.682], [8.149, 6.328, 22.231], [10.077, 10.405, 12.641], [4.65, 4.892, 23.766], [3.305, 9.489, 19.1], [2.898, 8.986, 23.34], [1.228, 1.304, 20.108], [9.901, 2.647, 19.633], [1.144, 2.445, 23.723], [4.667, 5.69, 16.101], [4.68, 6.778, 19.989], [4.622, 9.487, 16.66], [6.4, 7.741, 21.752], [1.933, 1.222, 15.224], [0.918, 8.865, 19.624], [2.786, 6.522, 18.066], [9.638, 1.254, 18.242], [9.873, 4.672, 13.227], [4.652, 7.694, 23.704], [3.132, 3.954, 17.811], [2.441, 2.977, 16.001], [2.898, 10.462, 21.957], [3.548, 7.676, 14.887], [6.409, 1.453, 18.023], [4.649, 6.327, 22.231], [4.746, 0.248, 18.252], [8.305, 3.75, 19.538], [10.142, 1.104, 16.01], [6.211, 4.146, 17.827], [9.469, 6.31, 11.281], [8.81, 8.132, 13.922], [1.423, 1.314, 12.758], [1.827, 5.033, 15.805], [1.644, 10.43, 18.873], [1.916, 9.571, 13.296], [8.338, 10.144, 16.517], [8.144, 6.557, 20.139], [4.536, 2.622, 15.386], [0.2, 9.239, 15.241], [1.517, 5.571, 11.608], [0.164, 8.974, 13.398], [6.02, 7.1, 17.78], [2.833, 5.812, 14.009], [4.656, 3.992, 19.837], [6.392, 4.243, 15.526], [9.09, 8.062, 16.226], [2.511, 9.589, 15.466]]}, "notes_on_the_results": {"known_limit": "Where our DFT code holds a lanthanide's 4f shell in the core, it uses pslibrary's PAW files with an added f projector. That projector was set by agreement with VASP, so a repeat in VASP isn't wholly independent. "}, "run_times": ["melt and quench of 2 cells with the learned potential PET-MAD, 64 runs (165 atoms): 2,816 to 5,030 s each on 4 vCPUs (AMD EPYC, Intel Xeon).", "r²SCAN relaxation in our DFT code, 128 runs (165 atoms): 167 to 1,316 s each on 16 vCPUs (AMD EPYC, Intel Xeon).", "HSE06 single point in our DFT code, 4 runs (165 atoms): 504 to 948 s each on 16 vCPUs (AMD EPYC, Intel Xeon)."]}